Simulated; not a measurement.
{"formula": "Mg3HgO4", "space_group": "Pmn2_1", "property": "piezoelectric response", "method": {"name": "r²SCAN, from the Berry phases and stresses of strained cells, the Born charges and the vibrations at Γ, at 0 K", "program": "dft", "known_error": "In our tests of r²SCAN on three crystals like wurtzite, d₃₃ was 2 to 20% from the measured one, and a soft crystal's coefficients, or those whose electrons' and atoms' parts largely cancel, can be much further off."}, "notes": ["The coefficients are the independent ones of one domain, in Voigt's notation, with x along a and y in the plane of a and b. e is for a held strain, and d for a free crystal. Both change sign in the inverted crystal.", "The values leave out spin–orbit coupling.", "The remaining notes are on the crystal's structure and ground state.", "The gap in r²SCAN is typically 20 to 30% too narrow, by our tests."], "structure": {"cell": {"a": 6.709, "b": 5.802, "c": 5.372}, "sites": [["Mg", "2a", 0, 0.1748, 0], ["Mg", "4b", 0.2488, 0.6645, 0.9991], ["Hg", "2a", 0, 0.8349, 0.4976], ["O", "2a", 0, 0.2065, 0.3661], ["O", "2a", 0, 0.8409, 0.9268], ["O", "4b", 0.225, 0.3499, 0.8647]], "relaxed_in": "r²SCAN", "starting_structure": "a calculated one from the Alexandria database"}, "values": {"largest_longitudinal_e_C_per_m2": 1.34, "largest_longitudinal_d_pC_per_N": 15.1, "largest_shear_d_pC_per_N": 20.9, "size_of_hydrostatic_d_pC_per_N": 0.1, "largest_longitudinal_g_mV_m_per_N": 130, "largest_thickness_coupling_k2_percent": 10.6, "largest_shear_thickness_coupling_k2_percent": 18.5, "largest_clamped_film_e31f_C_per_m2": 1.37, "largest_harvesting_figure_GPa": 19.7, "e_C_per_m2": {"e15": -0.51, "e24": -0.51, "e31": -0.66, "e32": -0.71, "e33": 1.34}, "d_pC_per_N": {"d15": -13.8, "d24": -14.1, "d31": -7.2, "d32": -8.0, "d33": 15.1}, "elastic_constants_GPa": {"C11": 170, "C12": 95.5, "C13": 88.0, "C22": 168, "C23": 87.4, "C33": 177, "C44": 36.0, "C55": 37.0, "C66": 35.5}}, "ground_state": {"method": "r²SCAN", "program": "dft", "energy_above_hull_meV_per_atom": 128, "magnetic_order": "none"}, "notes_on_the_results": {"notes": ["The longitudinal e is largest in size along c, at +1.34 C/m². Of that, −0.40 comes from the electrons with the atoms held, and +1.74 from the atoms' shifts.", "A plate's most nearly longitudinal thickness vibration has a coupling k² of up to 10.6%, with the plate's normal along c. Along it, the static permittivity with the cell held is 9.6, and the stiffness against stretching is 177 GPa. A shear thickness vibration's k² is up to 18.5%, with the normal along (x, y, z) = (0.00, 0.56, 0.83). Its motion is along (x, y, z) = (0.00, 0.86, −0.50), with an e of 0.87 C/m² in size and a stiffness at zero field of 41.6 GPa. The static permittivity along that normal is 9.0.", "In a film that its substrate holds in the plane, the transverse coefficient e₃₁,f, which is the charge on its faces for a stretch in the plane, is up to 1.37 C/m² in size, with the film's normal along c. With that normal, e₃₁,f is −1.37 C/m² for a stretch along (x, y, z) = (0.00, 1.00, 0.00), against −1.32 for one across that. Of the −1.37, +0.41 comes from the electrons with the atoms held, and −1.78 from the atoms' shifts. The harvesting figure e₃₁,f²/ε is up to 19.7 GPa, with the normal along c, where the film's relative permittivity is 10.7.", "In size, the largest longitudinal d is 15.1 pC/N, along c. The largest voltage coefficient g of a plate with electrodes on its faces, which is d over the free crystal's permittivity, both along its normal, is 130 mV m/N, along c. The largest shear coefficient of any cut is 20.9 pC/N in size, with the field along (x, y, z) = (0.00, 0.52, 0.85), and the shear in a plane that contains the field. The hydrostatic coefficient, which is the polarisation that an equal pressure on all sides gives, is 0.1 pC/N in size. For a field along the polar axis, in whichever sense gives the larger result, the least of the three principal strain coefficients is −8.0 pC/N."]}, "run_times": {"this_property": ["r²SCAN DFPT Γ-point phonons, permittivity and Born charges with their ground state (16 atoms, 72 k-points, further k-points of its own for the field's response): 7 s on one H100 GPU.", "r²SCAN single point with Berry-phase polarisation, 7 runs (16 atoms, 180 k-points): 17 to 56 s each on 4 vCPUs, summing to 4.5 min.", "Together these used 18 vCPU-minutes and 7 s of an H100."]}}